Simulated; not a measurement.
{"formula": "Cu2CdSiTe4", "space_group": "I-42m", "property": "vacancy", "of": {"defect": "Cu vacancy", "charge": 0}, "method": {"name": "r²SCAN+rVV10 supercell, relaxed in a fixed cell", "program": "dft", "known_error": "In 25 pure metals the vacancy's energy was 0.3 eV from the measured one on average and up to 1.1 eV off, and five vacancies other than O's in compounds with a gap were 0.2 to 1.1 eV too low; no alloy or metallic compound was checked, and of magnetic compounds only two oxides, whose O vacancies were 0.3 and 0.9 eV too high."}, "notes": ["It is in a supercell of 64 atoms that repeats every 12.2 Å.", "In the compound the chemical potential of Cu is at most its element's, and wherever it is lower, the vacancy costs less by as much.", "This functional tends to spread holes that may really be localised, with a distortion and a deep level, and no starting structure was made to localise one.", "Only the neutral defect was calculated, though in a crystal with a gap a charged one may cost less.", "The values leave out spin–orbit coupling.", "The remaining notes are on the crystal's structure and ground state.", "r²SCAN+rVV10 puts Cu's and Ag's filled d levels too high, so such a compound's gap is typically 0.6 to 1.1 eV too narrow, and can close.", "With spin–orbit coupling a gap in r²SCAN+rVV10 is usually too narrow, so it needn't be nearer the real one than the gap without."], "caution": "Some of these results are doubtful; see the notes after them.", "values": {"formation_energy_with_its_atom_put_in_its_element_eV": 0.08, "the_same_with_no_atom_moved_eV": 0.33, "element_as": "fcc Cu (space group Fm-3m)", "change_of_net_moment_muB": null}, "structure": {"cell": {"a": 6.116, "c": 11.785}, "sites": [["Cu", "4d", 0, 0.5, 0.25], ["Cd", "2a", 0, 0, 0], ["Si", "2b", 0, 0, 0.5], ["Te", "8i", 0.2299, 0.2299, 0.3652]], "relaxed_in": "r²SCAN+rVV10", "starting_structure": "a calculated one from the Materials Project"}, "ground_state": {"method": "r²SCAN+rVV10", "program": "dft", "energy_above_hull_meV_per_atom": 8, "magnetic_order": "none"}, "notes_on_the_results": {"notes": ["Relaxing moves the nearest atoms: 4 Te by 0.14 Å inwards on average.", "It has no moment in this cell, where both spins share an odd number of electrons equally, though a lone vacancy would have at least one unpaired. The crystal's gap in r²SCAN+rVV10 is 0.75 eV, and the vacancy leaves 1.0 holes in the valence band or near it. Electrons or holes crowd the band of so small a cell, and an estimate of that, 0.13 eV, has been taken off the energy. Even so, the vacancy's energy can lie 0.5 eV from a lone one's.", "A learned potential (PET-OMat) gave DFT its first guess, and found no other low minimum by pushing the atoms around this vacancy."]}, "run_times": {"this_property": ["The learned potential PET-OMat, relaxations of a supercell with a vacancy (63 atoms, 1 defect position): 47 s on 16 vCPUs (AMD EPYC).", "r²SCAN+rVV10 relaxation in a fixed cell, 2 runs (9 k-points): 55 s (64 atoms, 4 steps) and 61 s (63 atoms, 5 steps) on 16 vCPUs (AMD EPYC).", "r²SCAN+rVV10 single point, 4 runs (63 atoms): from 44 s (9 k-points) to 71 s (9 k-points, spin-polarised) on 16 vCPUs (AMD EPYC), summing to 3.7 min.", "r²SCAN+rVV10 single point (8 atoms, 72 k-points): 16 s on 4 vCPUs (Intel Xeon Platinum 8259CL).", "Together these used 1.7 vCPU-hours.", "Its runs, timed or not, include those on the perfect crystal, but not any shared ones behind its element's energy."]}}